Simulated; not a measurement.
{"molecule": "GaF", "what": "The cross section and rate for the ionisation of gallium monofluoride by electrons, with its polarisability, in the gas", "formula": "FGa", "about": "Each species is calculated as one molecule in vacuum, in its lowest form found. Molecules are chosen to fill series, and some have never been made.", "series": ["The ions of MF, in the gas", "The ions of GaX, in the gas", "The ions of GaHₙF, in the gas", "The ions of GaMeₙF, in the gas", "The ions of GaFₙ, in the gas", "The ions of GaFClₙ, in the gas", "The ions of GaFBrₙ, in the gas", "The ions of GaFIₙ, in the gas", "The ions of GaF(NH2)ₙ, in the gas", "The ions of GaF(OH)ₙ, in the gas"], "method": {"structure": "The lowest form found of the neutral, a singlet, from starts that the learned potential OrbMol-v2 proposed. It was relaxed in ωB97X-D3(BJ), in PySCF.", "cross_section": "The binary-encounter-Bethe (BEB) model of Kim and Rudd (Phys. Rev. A 50, 3954), a formula with no fitted constant, on the binding and kinetic energies of Hartree–Fock orbitals from PySCF 2.15.1. Those are in def2-TZVP. The level with the largest share (97%) of the orbital that ωB97X-D3(BJ)'s ion lacks is moved to ωB97M-V's vertical ionisation energy, as is any that lies above that, and the others keep Hartree–Fock's energies, which are often too deep. The rates depend strongly on those levels, so they're rougher than the peak. It's the total over all the ions that a collision gives, but leaves out excitation followed by autoionisation. Orbitals of like energies are listed together. Atoms beyond Ne have that basis uncontracted, and SBKJC core potentials, after Huo and Kim (Chem. Phys. Lett. 319, 576). Ionisation from those cores is left out.", "on_G₀W₀'s_levels": "The same sum, on ωB97X-D3(BJ)'s orbitals in that basis, with their binding energies from PySCF's G₀W₀ (density-fitted, by analytic continuation), and with no level moved. Each estimates a band of the photoelectron spectrum, without spin–orbit coupling, though beyond about 20 eV a real band often breaks up into satellites. Levels that DFT puts deeper than 40 eV only keep DFT's energies, and are marked so. A level's make-up is Löwdin's, in the free atoms' orbitals.", "dipole_and_polarisability": "ωB97M-V without its VV10 term, in PySCF, with all electrons in x2c-TZVPPall and diffuse functions. The polarisability is the electronic part alone, from the dipole in small static fields."}, "checks_against_measurements": ["On 13 measured peak cross sections of main-group molecules (etchants, CO2 and halides of Si, Ga, Ge and Sn), BEB on Hartree–Fock's levels is off by a mean of 1.54 Å² (20.6%), and it misses the limits that were set beforehand (20% in values, 50% in their differences, and 85% of those with the right sign). Its mean signed error is -9.8%, and its largest is 3.71 Å². Its differences between related molecules are 38% off, and 10 of the 11 that are clearly not zero have the right sign. On those 13, BEB on G₀W₀'s levels is off by 22.7%, and misses the limits too. On 7 more (alcohols, oxides of nitrogen and C2H2), which are too few to judge, the two are off by 12.5% and 20.6%, or 16.1% and 19.5% with a rough value for SiMe4.", "The rates, and the cross sections away from the peak, aren't checked.", "On 240 measured photoelectron bands up to 20 eV, of 50 small closed-shell molecules with no metal (matched in order), G₀W₀ is off by a mean of 0.24 eV (1.6%) and at most 1.0 eV, which passes the limit of 3% that was set beforehand. On 58 measured first bands of closed shells, many with heavy atoms, G₀W₀ is off by a mean of 0.15 eV (1.3%) and at most 0.5 eV, which passes the limit of 3% that was set beforehand. Radicals' aren't checked.", "On 16 measured polarisabilities (of hydrides, halides, three metallocenes and OsO4), ωB97M-V is off by a mean of 0.31 Å³ (3.6%), which passes the limit of 6% that was set beforehand, as do its trends. It had no case like this one, so this counts as unchecked."], "vertical_ionisation_energy_eV": {"ωB97M-V": 10.69, "PBE0-D3(BJ)": 10.56, "r²SCAN-D4": 10.56, "B2GP-PLYP-D3(BJ)": 10.61, "CCSD(T)": 10.73}, "Hartree–Fock_orbitals_[binding_eV,kinetic_eV,electrons]": [[10.1, 27.6, 2, "moved to the ionisation energy"], [15.6, 81.8, 4], [17.2, 76.3, 2], [32.1, 351.7, 10], [40.6, 106.9, 2], [123.3, 166.6, 6], [179.3, 88.7, 2], [713.3, 1013.4, 2]], "BEB_cross_section_Å²": {"12 eV": 0.162, "15 eV": 0.526, "20 eV": 1.27, "30 eV": 2.37, "50 eV": 3.4, "70 eV": 3.77, "100 eV": 3.87, "200 eV": 3.44, "500 eV": 2.33, "1000 eV": 1.53}, "its_peak": {"eV": 94, "Å²": 3.87}, "BEB_rate_coefficient_for_Maxwellian_electrons_m³_per_s": {"kT = 2 eV": {"value": 8.3e-17, "with_the_methods'_highest_and_lowest_ionisation_energies": [8.1e-17, 9e-17]}, "kT = 3 eV": {"value": 7e-16, "with_the_methods'_highest_and_lowest_ionisation_energies": [6.9e-16, 7.4e-16]}, "kT = 5 eV": {"value": 4.6e-15, "with_the_methods'_highest_and_lowest_ionisation_energies": [4.6e-15, 4.8e-15]}, "kT = 10 eV": {"value": 2.4e-14, "with_the_methods'_highest_and_lowest_ionisation_energies": [2.4e-14, 2.5e-14]}}, "on_G₀W₀'s_levels": {"G₀W₀_levels_[binding_eV,kinetic_eV,electrons,make-up]": [[10.5, 39.7, 2, "66% Ga 4s, 22% F 2p"], [13.6, 83.0, 4, "95% F 2p"], [15.4, 69.9, 2, "70% F 2p, 26% Ga 4s"], [26.9, 353.4, 10, "99% Ga 3d"], [34.7, 107.3, 2, "89% F 2s"], [105.3, 165.6, 6, "100% Ga 3p", "DFT's"], [156.1, 87.9, 2, "100% Ga 3s", "DFT's"], [671.8, 1012.9, 2, "100% F 1s", "DFT's"]], "BEB_cross_section_Å²": {"12 eV": 0.163, "15 eV": 0.571, "20 eV": 1.45, "30 eV": 2.65, "50 eV": 3.86, "70 eV": 4.29, "100 eV": 4.41, "200 eV": 3.95, "500 eV": 2.69, "1000 eV": 1.77}, "its_peak": {"eV": 96, "Å²": 4.41}, "BEB_rate_coefficient_for_Maxwellian_electrons_m³_per_s": {"kT = 2 eV": 9e-17, "kT = 3 eV": 7.7e-16, "kT = 5 eV": 5.1e-15, "kT = 10 eV": 2.7e-14}, "agreement": "Its first level, at 10.45 eV, is 2% below ωB97M-V's vertical ionisation energy. Its peak is 14% above that on Hartree–Fock's levels, and its rate at kT = 3 eV is 10% above theirs."}, "in_ωB97M-V": {"dipole_moment_D": 2.47, "mean_polarisability_Å³": 4.79}, "atoms_in_ωB97X-D3(BJ)_Å": "Ga 0.000 0.000 0.000; F -0.145 -1.532 0.914", "run_times": ["ωB97X-D3(BJ) relaxations of a neutral species, with its vibrations, and its single points in four functionals and with spin–orbit coupling, and its ions at that structure, its Hartree–Fock orbitals and its dipole in small fields, in PySCF (2 atoms): 40 s on 4 vCPUs (AMD EPYC).", "ωB97X-D3(BJ) single points of a neutral and its cation, with the neutral's Hartree–Fock orbitals and G0W0 levels, in PySCF (2 atoms): 16 s on 4 vCPUs (AMD EPYC)."]}